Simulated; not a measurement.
{"formula": "LiCa2C3H", "space_group": "P4/mbm", "property": "large polarons", "method": {"name": "r²SCAN, by Fröhlich's model and Feynman's solution of it, from the band masses, the Born charges and the vibrations at Γ", "program": "dft", "known_error": "In our tests on six simple semiconductors and halides, the electrons' coupling lay within 20% of the value that follows from measurements in five (listed by Devreese, arXiv:cond-mat/0004497) and was half of it in CuCl (whose measured phonon we took from memory), and holes, edges of d or f bands and compounds of Pb, Bi or Po weren't tested."}, "notes": ["Masses are in electron masses, at the polar phonons' energy from each band edge, and α is the Fröhlich coupling. The model leaves out short-range forces, which can trap a carrier whatever its α.", "Here k is in the reciprocal vectors of the cell that is given.", "The remaining notes are on the crystal's structure and ground state.", "The gap in r²SCAN is typically 20 to 30% too narrow, by our tests."], "values": {"electron_frohlich_coupling": 2.72, "electron_polaron_binding_meV": 137, "electron_polaron_mass_m_e": 2.3, "hole_frohlich_coupling": 1.47, "hole_polaron_binding_meV": 73, "hole_polaron_mass_m_e": 0.5, "mean_longitudinal_polar_phonon_meV": 49}, "structure": {"cell": {"a": 6.792, "c": 3.75}, "sites": [["Li", "2a", 0, 0, 0], ["Ca", "4h", 0.1815, 0.6815, 0.5], ["C", "2d", 0, 0.5, 0], ["C", "4g", 0.3624, 0.8624, 0], ["H", "2b", 0, 0, 0.5]], "relaxed_in": "r²SCAN", "starting_structure": "a measured one from the Crystallography Open Database"}, "ground_state": {"method": "r²SCAN", "program": "dft", "energy_above_hull_meV_per_atom": 0, "magnetic_order": "none"}, "notes_on_the_results": {"notes": ["ε∞ is 6.23 and ε₀ is 34.7, and 1/ε∞ − 1/ε₀, as a mean over directions, is 0.129. The longitudinal polar modes that screen most lie between 17 and 105 meV. One mean stands for them only roughly.", "Electrons, at a point near k = (0.07, 0.07, 0): the conductivity mass is 1.3, and α uses ⟨√m⟩² = 1.4. Summed over the polar modes, α is 2.72, and with a mean phonon of 48 meV the length √(ħ/2mω) is 7.6 Å. The polaron is bound by 137 meV, and its mass is 2.3.", "Holes, at Z: the conductivity mass is 0.37, and α uses ⟨√m⟩² = 0.41. Summed over the polar modes, α is 1.47, and with a mean phonon of 49 meV the length √(ħ/2mω) is 13.8 Å. The polaron is bound by 73.0 meV, and its mass is 0.50. With the band's anisotropy, the coupling is taken to add to the polaron's mass as α = 1.71 would in a round band. By direction and band, the masses run from about 0.27 to 1.3 or more, so one mass stands for them only roughly."]}, "run_times": {"this_property": ["r²SCAN DFPT Γ-point phonons, permittivity and Born charges with their ground state (14 atoms, 80 k-points, further k-points of its own for the field's response): 19 s on 16 vCPUs (AMD EPYC).", "r²SCAN DFPT Γ-point phonons with their ground state (14 atoms, 350 k-points): 35 s on 16 vCPUs (AMD EPYC).", "r²SCAN single point with band energies, 4 runs (14 atoms, 48 k-points): from 5 s (bands at 1 k-point) to 11 s (bands at 49 k-points) on 4 vCPUs (AMD EPYC), summing to 31 s.", "Together these used 16 vCPU-minutes."]}}